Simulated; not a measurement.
{"formula": "ZnSnP2", "space_group": "I-42d", "property": "point defect", "of": {"defect": "P on Zn's site"}, "method": {"name": "HSE06 supercell at one k-point, with the atoms held where r²SCAN left them after a search in PBEsol, and corrected for its size", "program": "VASP 6.6.1, with our DFT code for the band gap and the permittivities, and pydefect 0.10.1 for the correction", "known_error": "This sort of defect wasn't checked systematically, but donors' levels deeper than 0.1 eV were 0.3 eV from measured ones on average, and anion vacancies' 0.5 eV."}, "notes": ["Charges from +3 to −1 were calculated, in a supercell of 48 atoms whose images lie 10.6 Å apart. There, at one mean-value k-point, away from Γ, VASP relaxed 13 defect structures with PBEsol, and then, with r²SCAN, the best at each charge that the defect held. A relaxation stops, often at its first step in the second functional, once it is predicted to gain under 4 meV more in the first or 8 meV in the second, and that gain is counted. One that runs out of steps may have up to 50 meV left. The size correction (after Kumagai and Oba) uses a static permittivity of 12.7 to 13.0 by axis.", "Only the nearest neighbours are listed, so longer bonds may be left out.", "The remaining notes are on the crystal's structure and ground state.", "The gap in r²SCAN is typically 20 to 30% too narrow, by our tests."], "structure": {"cell": {"a": 5.65, "c": 11.325}, "sites": [["Zn", "4a", 0, 0, 0], ["Sn", "4b", 0, 0, 0.5], ["P", "8d", 0.2283, 0.25, 0.125]], "relaxed_in": "r²SCAN", "starting_structure": "a calculated one from the Materials Project"}, "values": {"host_band_gap_eV": 1.67, "stable_charges": [3, 2, 1, 0, -1], "transition_levels": [{"charges": "+3/+2", "above_valence_band_eV": 0.34, "below_conduction_band_eV": 1.33}, {"charges": "+2/+1", "above_valence_band_eV": 0.59, "below_conduction_band_eV": 1.08}, {"charges": "+1/0", "above_valence_band_eV": 1.08, "below_conduction_band_eV": 0.6}, {"charges": "0/-1", "above_valence_band_eV": 1.43, "below_conduction_band_eV": 0.25}]}, "ground_state": {"method": "r²SCAN", "program": "our DFT code", "energy_above_hull_meV_per_atom": 0, "magnetic_order": "none"}, "notes_on_the_results": {"notes": ["VASP then ran HSE06 on five of the defect's structures and on the perfect cell, with the atoms held. Those are the states that were stable in r²SCAN or might become so, and the hybrid hasn't tested any other charge. The valence-band top is the perfect cell's highest level, moved by r²SCAN's step from its k-point to the true top, and the gap of 1.7 eV is HSE06's by our DFT code. These values leave out spin–orbit coupling, which narrows the ground state's gap by 0.02 eV.", "As the Fermi level rises through the gap, the defect's charge goes from +3 to +2, then +1, then 0, then −1. (+3/+2) lies 0.34 eV above the valence-band top and 1.33 eV below the conduction-band bottom. (+2/+1) lies 0.59 eV above the valence-band top and 1.08 eV below the conduction-band bottom. (+1/0) lies 1.08 eV above the valence-band top and 0.60 eV below the conduction-band bottom. (0/−1) lies 1.43 eV above the valence-band top and 0.25 eV below the conduction-band bottom.", "Counting from the valence-band top, the study from r²SCAN's energies, in the same gap, has (+3/+2) at 0.23 eV; (+2/+1) at 0.55 eV; (+1/0) at 1.00 eV; (0/−1) at 1.33 eV.", "At a charge of +3, it has 4 P at 2.26 Å, where Zn had 4 P at 2.38 Å. At a charge of +2, with one unpaired electron and 57% of the atoms' spin on three P, it has 4 P at 2.29 to 2.36 Å, where Zn had 4 P at 2.38 Å. At a charge of +1, it has 4 P at 2.31 to 2.40 Å, where Zn had 4 P at 2.38 Å. At a charge of 0, with one unpaired electron and 64% of the atoms' spin on two P and two Sn, it has 3 P at 2.19 to 2.30 Å, where Zn had 4 P at 2.38 Å (of which 1 P is now 3.51 Å away), and lies 1.3 Å off the site. At a charge of −1, it has 3 P at 2.15 to 2.33 Å, where Zn had 4 P at 2.38 Å (of which 1 P is now 3.52 Å away), and lies 1.3 Å off the site."]}, "run_times": {"this_property": ["Our DFT code, r²SCAN single point (8 atoms, 75 k-points): 4 s on 4 vCPUs (AMD EPYC 9R45).", "Our DFT code, HSE06 single point with band energies (8 atoms, 75 k-points, bands at 2 k-points): 29 s on 16 vCPUs (AMD EPYC).", "Our DFT code, r²SCAN single point with band energies (8 atoms, 5×5×5 k-mesh, bands at 4 k-points): 10 s on 4 vCPUs (AMD EPYC).", "Our DFT code, r²SCAN DFPT Γ-point phonons, permittivity and Born charges with their ground state (8 atoms, 147 k-points, 8×8×8 k-mesh for the density and further k-points of its own for the field's response): 30 s on 16 vCPUs (AMD EPYC).", "pydefect, finite-size charge corrections, 18 runs: 2 to 3 s each on 4 vCPUs (AMD EPYC), summing to 49 s.", "Its runs, timed or not, include those on the perfect crystal, and the semilocal search for the defect's structures."]}}